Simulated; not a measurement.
{"formula": "WPt9In2", "space_group": "P4/mmm", "property": "Bader charges", "method": {"name": "r²SCAN, with Bader's analysis of the density", "program": "our DFT code", "known_error": "In our tests on over 100 crystals, our DFT code's and VASP's mean charges of an element differed by 0.01 e in the median, and by about 0.3 e at most, in perchlorates, where our DFT code's match a calculation with all the electrons."}, "notes": ["Sites are numbered by element in the order of the structure's list, and are given only where an element's atoms differ by 0.05 e or more.", "A Bader charge is not an oxidation state: in a salt it's usually smaller, and in an alloy it also counts how the atoms share the space.", "Our own script averages the atoms' charges, and gives any maximum of the density on a bond between two like atoms of a non-metal or metalloid to those atoms.", "Electrons between the atoms, as in an electride, count as an atom's unless the density has a maximum there.", "The values leave out spin–orbit coupling."], "caution": "The crystal's structure or ground state is in some doubt; see the notes after the results.", "values": {"mean_charges_e": {"W": 1.46, "Pt": -0.41, "In": 1.11}, "charges_of_unlike_sites_e": {"Pt1": -0.36, "Pt2": -0.4, "Pt3": -0.43, "Pt4": -0.41}, "mean_basin_volumes_Å3": {"W": 12.5, "Pt": 16.9, "In": 13.0}}, "structure": {"cell": {"a": 3.988, "c": 11.996}, "sites": [["W", "1a", 0, 0, 0], ["Pt", "1c", 0.5, 0.5, 0], ["Pt", "2e", 0, 0.5, 0.5], ["Pt", "2h", 0.5, 0.5, 0.3283], ["Pt", "4i", 0, 0.5, 0.156], ["In", "2g", 0, 0, 0.3351]], "relaxed_in": "r²SCAN", "starting_structure": "a calculated one from the Alexandria database"}, "ground_state": {"method": "r²SCAN", "program": "our DFT code", "energy_above_hull_meV_per_atom": 0, "magnetic_order": "antiferromagnetic", "kind_of_order_is_decided_in_this_method": false}, "notes_on_the_results": {"notes": ["The remaining notes are on the crystal's structure and ground state.", "The magnetic order is undecided, since the lowest states are too close to rank with confidence. DFT often gives a metal weak moments that the real one lacks, so this one's may not be real."]}, "run_times": {"this_property": ["Our DFT code, r²SCAN single point with Bader charges (24 atoms, 324 k-points, spin-polarised): 67 s on 16 vCPUs (AMD EPYC)."]}}